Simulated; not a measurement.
{"formula": "BaMgAgZn2", "space_group": "Imm2", "property": "plasma frequency and Fermi velocity", "method": {"name": "r²SCAN", "program": "The DFT code and BoltzTraP2 26.3.1", "known_error": "In our tests on 28 metals, its plasma frequencies missed the measured ones by 13% in the median and were mostly too high, most of all in the magnets Fe and FeSn, at 1.7 and 2.6 times the measured."}, "notes": ["BoltzTraP2 interpolated the bands from 674 irreducible k-points. The sums over the Fermi surface are at 300 K, without spin–orbit coupling. The plasma frequency is Drude's, unscreened. All electrons are taken to have one mean free path λ, which isn't calculated. Correlations that make electrons heavier are left out."], "values": {"plasma_frequency_eV": 4.95, "rms_fermi_velocity_1e5_m_per_s": 6.3, "resistivity_times_mean_free_path_1e-16_ohm_m2": 13.6, "lowest_plasma_frequency_eV": 4.45, "highest_plasma_frequency_eV": 5.26, "resistivity_times_mean_free_path_along_best_axis_1e-16_ohm_m2": 12.0, "resistivity_times_mean_free_path_along_worst_axis_1e-16_ohm_m2": 17.0}, "structure": {"cell": {"a": 4.414, "b": 4.481, "c": 12.234}, "sites": [["Ba", "2a", 0, 0, 0], ["Mg", "2b", 0, 0.5, 0.2521], ["Ag", "2a", 0, 0, 0.6162], ["Zn", "2a", 0, 0, 0.3821], ["Zn", "2b", 0, 0.5, 0.7561]], "relaxed_in": "r²SCAN", "starting_structure": "a calculated one from the Alexandria database"}, "ground_state": {"method": "r²SCAN", "program": "dft", "energy_above_hull_meV_per_atom": 67, "magnetic_order": "none"}, "notes_on_the_results": {"notes": ["The plasma frequency is 5.26 eV along a, 5.11 along b and 4.45 along c, with a root mean square of 4.95. On their own k-mesh, these sums have 0.57 states per eV and atom at the Fermi level.", "The resistivity times λ is 12.0 × 10⁻¹⁶ Ω m² along a, 12.7 along b and 17.0 along c, with a harmonic mean of 13.6."]}, "run_times": {"this_property": ["r²SCAN single point with band energies, 4 runs (5 atoms, 392 k-points): from 22 s (bands at 112 k-points) to 38 s (bands at 278 k-points) on 4 vCPUs (AMD EPYC), summing to 2.0 min.", "r²SCAN single point with band energies (5 atoms, 392 k-points, bands at 674 k-points): 15 s on 16 vCPUs (AMD EPYC).", "BoltzTraP2, band interpolation and Boltzmann transport, 3 runs (5 atoms, 5 bands): from 8 s (112 irreducible k-points) to 12 s (674 irreducible k-points) on 4 vCPUs (AMD EPYC), summing to 29 s.", "Together these used 14 vCPU-minutes."]}}